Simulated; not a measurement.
{"formula": "C8H5BrN2S", "space_group": "P-1", "property": "orbital make-up of the electronic states", "method": {"name": "r²SCAN+rVV10, with Löwdin's projections of the states", "program": "our DFT code", "known_error": "In our tests on 61 crystals, our DFT code and VASP agreed within 0.05 eV on a centre and 1 point on a share nine times in ten, but another choice of orbitals often changes a share by 10 to 60% of itself, and typically moves a centre by 0.1 eV, or by 0.3 for an early metal's d and 0.7 for a metal's p."}, "notes": ["Our DFT code projects the states on free atoms' orbitals, made orthogonal by Löwdin's method, and our own script averages over energy, so counts and shares are approximate.", "A shell's centre is the mean energy of the middle 80% of its filled states, over all its element's atoms, and its marks are the means around their 10% and 90% points. Its count includes its share of the bonds, so a formally empty shell has one too.", "Energies are from the valence-band top, and states are counted down to −12 eV. A shell may have gaps between its marks, so its centre is a mean and needn't be a level. Weight in a distant band can pull a mark far out, and the centre too.", "The shares of the highest filled and the lowest empty state are means over any states that are degenerate with them. Those within 0.3 eV can differ, since a flatter band nearby can outweigh that state.", "The rest of the states lies in shells that aren't named, such as most elements' outer s, or in no orbital, as between the atoms.", "These states are calculated without spin–orbit coupling, which would split Br 4p.", "The remaining notes are on the crystal's structure and ground state.", "In a crystal of molecules, the gap in r²SCAN+rVV10 was typically 35 to 45% narrower than by G₀W₀ in our tests."], "caution": "Some of these results are doubtful; see the notes after them.", "structure": {"cell": {"a": 5.752, "b": 7.117, "c": 9.875, "alpha": 84.89, "beta": 87.77, "gamma": 78.85}, "sites": [["C", "2i", 0.0002, 0.2657, 0.4571], ["C", "2i", 0.0047, 0.8586, 0.1653], ["C", "2i", 0.0206, 0.6571, 0.7647], ["C", "2i", 0.075, 0.7539, 0.4008], ["C", "2i", 0.079, 0.1543, 0.7012], ["C", "2i", 0.2163, 0.264, 0.2413], ["C", "2i", 0.3086, 0.6809, 0.3614], ["C", "2i", 0.3747, 0.7011, 0.2255], ["H", "2i", 0.112, 0.6004, 0.8577], ["H", "2i", 0.1136, 0.07, 0.9146], ["H", "2i", 0.2622, 0.092, 0.6782], ["H", "2i", 0.4369, 0.6096, 0.4352], ["H", "2i", 0.4445, 0.3561, 0.8061], ["N", "2i", 0.1397, 0.6564, 0.6433], ["N", "2i", 0.2277, 0.7873, 0.1274], ["S", "2i", 0.2928, 0.188, 0.4056], ["Br", "2i", 0.4427, 0.2362, 0.1]], "relaxed_in": "r²SCAN+rVV10", "starting_structure": "a measured one from the Crystallography Open Database"}, "values": {"filled_shells": {"C 2p": {"electrons_per_atom": 2.7, "centre_eV": -5.11, "lower_mark_eV": -9.9, "upper_mark_eV": -1.0}, "H 1s": {"electrons_per_atom": 0.7, "centre_eV": -6.09, "lower_mark_eV": -10.2, "upper_mark_eV": -3.2}, "N 2p": {"electrons_per_atom": 3.5, "centre_eV": -3.61, "lower_mark_eV": -9.0, "upper_mark_eV": -0.9}, "S 3p": {"electrons_per_atom": 3.8, "centre_eV": -3.7, "lower_mark_eV": -8.1, "upper_mark_eV": -1.4}, "Br 4p": {"electrons_per_atom": 4.9, "centre_eV": -2.68, "lower_mark_eV": -6.0, "upper_mark_eV": -0.9}}, "shares_within_0.3_eV_of_the_valence_band_top_percent": {"C 2p": 67, "Br 4p": 22, "N 2p": 9, "S 3p": 2, "the rest": 1}, "shares_within_0.3_eV_of_the_conduction_band_bottom_percent": {"C 2p": 57, "N 2p": 25, "S 3p": 12, "Br 4p": 2, "the rest": 4}, "shares_of_the_highest_filled_state_percent": {"C 2p": 64, "Br 4p": 28, "N 2p": 6, "S 3p": 1, "the rest": 1}, "shares_of_the_lowest_empty_state_percent": {"C 2p": 56, "N 2p": 23, "S 3p": 12, "Br 4p": 3, "the rest": 5}}, "ground_state": {"method": "r²SCAN+rVV10", "program": "our DFT code", "energy_above_hull_meV_per_atom": 333, "magnetic_order": "none"}, "notes_on_the_results": {"notes": ["What a shell has below the lowest energy that is counted, as in the 2s bands of N, O and F, is left out, so its count can be short. That limit may run through a band here, so the marks and centres of H 1s may depend on it.", "The remaining notes are on the crystal's structure and ground state.", "Its volume ends 6% smaller than in the measured structure from which it began. The calculation leaves out thermal and zero-point expansion."]}, "run_times": {"this_property": ["Our DFT code, r²SCAN+rVV10 single point with density of states (34 atoms, 60 k-points, 480-point k-mesh for the density of states): 71 s on 16 vCPUs (AMD EPYC)."]}}